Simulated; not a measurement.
{"formula": "Ca8SnN2", "space_group": "Immm", "property": "Bader charges", "method": {"name": "r²SCAN+rVV10, with Bader's analysis of the density", "program": "our DFT code", "known_error": "In our tests on over 100 crystals, our DFT code's and VASP's mean charges of an element differed by 0.01 e in the median, and by about 0.3 e at most, in perchlorates, where our DFT code's match a calculation with all the electrons."}, "notes": ["Sites are numbered by element in the order of the structure's list, and are given only where an element's atoms differ by 0.05 e or more.", "A Bader charge is not an oxidation state: in a salt it's usually smaller, and in an alloy it also counts how the atoms share the space.", "Our own script averages the atoms' charges, and gives any maximum of the density on a bond between two like atoms of a non-metal or metalloid to those atoms.", "Electrons between the atoms, as in an electride, count as an atom's unless the density has a maximum there.", "The values leave out spin–orbit coupling."], "structure": {"cell": {"a": 4.892, "b": 10.576, "c": 11.869}, "sites": [["Ca", "4g", 0, 0.317, 0], ["Ca", "4i", 0, 0, 0.3611], ["Ca", "8l", 0, 0.3345, 0.3626], ["Sn", "2a", 0, 0, 0], ["N", "4h", 0, 0.1699, 0.5]], "relaxed_in": "r²SCAN+rVV10", "starting_structure": "a calculated one from the Alexandria database"}, "values": {"mean_charges_e": {"Ca": 1.1, "Sn": -2.69, "N": -2.11}, "charges_of_unlike_sites_e": {"Ca1": 1.22, "Ca2": 1.24, "Ca3": 0.97}, "mean_basin_volumes_Å3": {"Ca": 20.7, "Sn": 62.7, "N": 21.6}, "electrons_outside_the_atoms_per_formula_unit": 1.91}, "ground_state": {"method": "r²SCAN+rVV10", "program": "our DFT code", "energy_above_hull_meV_per_atom": 52, "magnetic_order": "none"}, "notes_on_the_results": {"notes": ["The density has maxima away from the nuclei, whose 1.91 electrons per formula unit belong to no atom.", "The basins leave out 11% of the cell, where the density is under 0.001 electrons per bohr³ or belongs to no atom."]}, "run_times": {"this_property": ["Our DFT code, r²SCAN+rVV10 single point with Bader charges (11 atoms, 320 k-points): 17 s on 16 vCPUs (AMD EPYC)."]}}